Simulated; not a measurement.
{"formula": "MnHf(AsO4)2", "space_group": "I-4m2", "property": "altermagnetism and spin splitting", "method": {"name": "r²SCAN+U (U = 1.7 eV on Mn)", "program": "dft", "known_error": "Its classing of a given order agreed with a second analysis for all 137 antiferromagnets in our tests, so it is as sure as the calculated order and structure."}, "notes": ["The values leave out spin–orbit coupling.", "The remaining notes are on the crystal's structure and ground state.", "In our tests on oxides of divalent Mn or Ni, the gap in r²SCAN with a U was mostly too narrow, by up to 1.8 eV.", "r²SCAN+U can choose the wrong magnetic order, or give one to a crystal that really has none."], "values": {"is_altermagnet": false, "largest_spin_moment_within_a_sphere_μB": 4.3}, "structure": {"cell": {"a": 6.764, "c": 6.135}, "sites": [["Mn", "2a", 0, 0, 0], ["Hf", "2c", 0, 0.5, 0.25], ["As", "2b", 0, 0, 0.5], ["As", "2d", 0, 0.5, 0.75], ["O", "8i", 0.192, 0, 0.6741], ["O", "8i", 0.3174, 0, 0.0615]], "relaxed_in": "r²SCAN+U (U = 1.7 eV on Mn)", "starting_structure": "a calculated one from the Alexandria database"}, "ground_state": {"method": "r²SCAN+U", "program": "dft", "energy_above_hull_meV_per_atom": 6, "magnetic_order": "antiferromagnetic"}, "notes_on_the_results": {"notes": ["In the calculated order, spins are opposed in half of the Mn–Mn pairs at 5.68 Å and in none at 6.14 Å. The real crystal's pattern can be another.", "It isn't an altermagnet, since a translation takes one spin's atoms to the other's, which makes the two spins' bands the same at every k-point. None of the orders that were searched is one."]}}